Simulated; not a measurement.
{"formula": "Ni5Cu", "space_group": "P4/mmm", "property": "orbital make-up of the electronic states", "method": {"name": "r²SCAN, with Löwdin's projections of the states", "program": "our DFT code", "known_error": "In our tests on 61 crystals, our DFT code and VASP agreed within 0.05 eV on a centre and 1 point on a share nine times in ten, but another choice of orbitals often changes a share by 10 to 60% of itself, and typically moves a centre by 0.1 eV, or by 0.3 for an early metal's d and 0.7 for a metal's p."}, "notes": ["Our DFT code projects the states on free atoms' orbitals, made orthogonal by Löwdin's method, and our own script averages over energy, so counts and shares are approximate.", "A shell's centre is the mean energy of the middle 80% of its filled states, over all its element's atoms, and its marks are the means around their 10% and 90% points. Its count includes its share of the bonds, so a formally empty shell has one too.", "Energies are from the Fermi level, and states are counted down to −12 eV. A shell may have gaps between its marks, so its centre is a mean and needn't be a level. Weight in a distant band can pull a mark far out, and the centre too.", "Densities of states are of both spins, and are converged to about 5%, except beside narrow peaks and in dips. Those at the Fermi level are averaged over about 0.1 eV, so beside a steep edge they take in its tail.", "The rest of the states lies in shells that aren't named, such as most elements' outer s, or in no orbital, as between the atoms. Most metals' empty p shells aren't projected on, so their neighbours' counts and shares take in part of that weight.", "The remaining notes are on the crystal's structure and ground state.", "r²SCAN can give a metal moments that are too large, or that the real one lacks, and can choose the wrong order."], "caution": "The crystal's structure or ground state is in some doubt; see the notes after the results.", "values": {"filled_shells": {"Ni 3d": {"electrons_per_atom": 8.8, "centre_eV": -2.3, "lower_mark_eV": -4.4, "upper_mark_eV": -0.7}, "Cu 3d": {"electrons_per_atom": 9.8, "centre_eV": -3.05, "lower_mark_eV": -4.6, "upper_mark_eV": -1.4}}, "states_at_the_fermi_level_per_eV_per_atom": 1.13, "mean_states_per_eV_per_atom_in_ranges_from_the_fermi_level": {"−1.5 to 0 eV": 1.76, "−0.3 to 0 eV": 0.99, "0 to 0.3 eV": 1.25, "0 to 1.5 eV": 0.6}, "shares_at_the_fermi_level_percent": {"Ni 3d": 88, "Cu 3d": 3, "the rest": 8}, "states_at_the_fermi_level_per_eV_per_atom_of_its_element": {"Ni 3d": 1.19, "Cu 3d": 0.23}}, "structure": {"cell": {"a": 2.47, "c": 10.478}, "sites": [["Ni", "1a", 0, 0, 0], ["Ni", "2g", 0, 0, 0.3281], ["Ni", "2h", 0.5, 0.5, 0.1656], ["Cu", "1d", 0.5, 0.5, 0.5]], "relaxed_in": "r²SCAN", "starting_structure": "a calculated one from the Alexandria database"}, "ground_state": {"method": "r²SCAN", "program": "our DFT code", "energy_above_hull_meV_per_atom": 24, "magnetic_order": "ferromagnetic", "kind_of_order_is_decided_in_this_method": false}, "notes_on_the_results": {"notes": ["Within 1.5 eV of the Fermi level the density of states, per eV and atom and averaged over about 0.1 eV, is highest (3.16) at −1.10 eV. Within 1.5 eV of the Fermi level it is lowest (0.28) at the upper end of that range.", "The remaining notes are on the crystal's structure and ground state.", "The magnetic order is undecided, since the lowest states are too close to rank with confidence."]}, "run_times": {"this_property": ["Our DFT code, r²SCAN single point with density of states (6 atoms, 784 k-points, 4,732-point k-mesh for the density of states, spin-polarised): 27 s on 16 vCPUs (AMD EPYC)."]}}